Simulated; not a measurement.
{"formula": "VCrCoIr", "space_group": "Pmmm", "property": "plasma frequency and Fermi velocity", "method": {"name": "r²SCAN", "program": "The DFT code and BoltzTraP2 26.3.1", "known_error": "In our tests on 28 metals, its plasma frequencies missed the measured ones by 13% in the median and were mostly too high, most of all in the magnets Fe and FeSn, at 1.7 and 2.6 times the measured."}, "notes": ["BoltzTraP2 interpolated the bands from 340 irreducible k-points. The sums over the Fermi surface are at 300 K, without spin–orbit coupling. The plasma frequency is Drude's, unscreened. All electrons are taken to have one mean free path λ, which isn't calculated. Correlations that make electrons heavier are left out.", "These are the figures of the magnetic order that is given, and can change much with that order.", "The remaining notes are on the crystal's structure and ground state.", "r²SCAN puts the magnetic metals Cr, Fe and Co too low in energy beside many of their compounds, so one that has been made can seem unstable, most of all where that element is among its competing phases.", "r²SCAN can give a metal moments that are too large, or that the real one lacks, and can choose the wrong order."], "structure": {"cell": {"a": 3.419, "b": 3.979, "c": 3.79}, "sites": [["V", "1a", 0, 0, 0], ["Cr", "1g", 0, 0.5, 0.5], ["Co", "1f", 0.5, 0.5, 0], ["Ir", "1d", 0.5, 0, 0.5]], "relaxed_in": "r²SCAN", "starting_structure": "a calculated one from the Alexandria database"}, "values": {"plasma_frequency_eV": 4.08, "rms_fermi_velocity_1e5_m_per_s": 3.57, "resistivity_times_mean_free_path_1e-16_ohm_m2": 11.2, "lowest_plasma_frequency_eV": 2.84, "highest_plasma_frequency_eV": 5.0, "resistivity_times_mean_free_path_along_best_axis_1e-16_ohm_m2": 7.9, "resistivity_times_mean_free_path_along_worst_axis_1e-16_ohm_m2": 22.4}, "ground_state": {"method": "r²SCAN", "program": "dft", "energy_above_hull_meV_per_atom": 128, "magnetic_order": "antiferromagnetic"}, "notes_on_the_results": {"notes": ["The plasma frequency is 5.00 eV along c, 4.10 along a and 2.84 along b, with a root mean square of 4.08. On their own k-mesh, these sums have 0.64 states per eV and atom at the Fermi level.", "The resistivity times λ is 7.90 × 10⁻¹⁶ Ω m² along c, 10.4 along a and 22.4 along b, with a harmonic mean of 11.2."]}, "run_times": {"this_property": ["r²SCAN single point with band energies, 3 runs (8 atoms, 880 k-points, spin-polarised): from 21 s (bands at 340 k-points) to 33 s (bands at 320 k-points) on 16 vCPUs (AMD EPYC), summing to 76 s.", "BoltzTraP2, band interpolation and Boltzmann transport, 2 runs (8 atoms): 7 s (20 bands, 138 irreducible k-points) and 8 s (18 bands, 340 irreducible k-points) on 4 vCPUs (AMD EPYC).", "Together these used 21 vCPU-minutes."]}}